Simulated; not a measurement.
{"formula": "MgGa2S4", "space_group": "R-3m", "property": "orbital make-up of the electronic states", "method": {"name": "r²SCAN+rVV10, with Löwdin's projections of the states", "program": "our DFT code", "known_error": "In our tests on 61 crystals, our DFT code and VASP agreed within 0.05 eV on a centre and 1 point on a share nine times in ten, but another choice of orbitals often changes a share by 10 to 60% of itself, and typically moves a centre by 0.1 eV, or by 0.3 for an early metal's d and 0.7 for a metal's p."}, "notes": ["Our DFT code projects the states on free atoms' orbitals, made orthogonal by Löwdin's method, and our own script averages over energy, so counts and shares are approximate.", "A shell's centre is the mean energy of the middle 80% of its filled states, over all its element's atoms, and its marks are the means around their 10% and 90% points. Its count includes its share of the bonds, so a formally empty shell has one too.", "Energies are from the valence-band top, and states are counted down to −17 eV. A shell may have gaps between its marks, so its centre is a mean and needn't be a level. Weight in a distant band can pull a mark far out, and the centre too.", "The shares of the highest filled and the lowest empty state are means over any states that are degenerate with them. Those within 0.3 eV can differ, since a flatter band nearby can outweigh that state.", "The rest of the states lies in shells that aren't named, such as most elements' outer s, or in no orbital, as between the atoms. Most metals' empty p shells aren't projected on, so their neighbours' counts and shares take in part of that weight.", "The remaining notes are on the crystal's structure and ground state.", "The gap in r²SCAN+rVV10 is typically 20 to 30% too narrow, by our tests."], "structure": {"cell": {"a": 3.695, "c": 36.666}, "sites": [["Mg", "3a", 0, 0, 0], ["Ga", "6c", 0, 0, 0.2369], ["S", "6c", 0, 0, 0.1234], ["S", "6c", 0, 0, 0.2963]], "relaxed_in": "r²SCAN+rVV10", "starting_structure": "a calculated one from the Alexandria database"}, "values": {"filled_shells": {"Ga 4s": {"electrons_per_atom": 1.0, "centre_eV": -7.99, "lower_mark_eV": -13.9, "upper_mark_eV": -4.8}, "Ga 4p": {"electrons_per_atom": 1.6, "centre_eV": null, "lower_mark_eV": null, "upper_mark_eV": -2.5}, "S 3p": {"electrons_per_atom": 4.8, "centre_eV": -2.73, "lower_mark_eV": -5.7, "upper_mark_eV": -0.8}}, "shares_within_0.3_eV_of_the_valence_band_top_percent": {"S 3p": 97, "Ga 4p": 2, "the rest": 2}, "shares_within_0.3_eV_of_the_conduction_band_bottom_percent": {"Ga 4s": 44, "S 3p": 16, "Ga 4p": 11, "the rest": 29}, "shares_of_the_highest_filled_state_percent": {"S 3p": 96, "Ga 4p": 2, "the rest": 1}, "shares_of_the_lowest_empty_state_percent": {"Ga 4s": 46, "S 3p": 11, "Ga 4p": 11, "the rest": 31}}, "ground_state": {"method": "r²SCAN+rVV10", "program": "our DFT code", "energy_above_hull_meV_per_atom": 10, "magnetic_order": "none"}, "notes_on_the_results": {"notes": ["Part of Ga 4p lies far down, among the s bands, which pull its lower mark down to −13.5 eV, and can pull its centre too, which comes out at −6.57 eV, so neither is given as a value.", "The remaining notes are on the crystal's structure and ground state.", "The crystal lies 10 meV per atom above another structure of this formula, one from the Materials Project in space group C2/c."]}, "run_times": {"this_property": ["Our DFT code, r²SCAN+rVV10 single point with density of states (7 atoms, 8×8×8 k-mesh, 17×17×17 k-mesh for the density of states): 20 s on 16 vCPUs (AMD EPYC)."]}}